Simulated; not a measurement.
{"material": "amorphous Ge₂₅Ga₁₉Se₄₆Te₁₀", "nominal_atomic_percent": {"Ga": 19.0, "Ge": 25.0, "Se": 46.0, "Te": 10.0}, "how_its_cells_were_made": "A learned potential (a NEP) cooled 6 melts of about 100 atoms (starting temperature 1200 K) at 0.7 K/ps, under 0.3 GPa, and another, PET-MAD, annealed them. VASP, in r²SCAN+rVV10 without spin, then relaxed each glass's atoms and volume at 0 K. The melts were cooled under a load, which was chosen to bring six trial glasses near their measured densities. So fast a quench leaves more disorder than a real glass has, and the composition may really crystallise or unmix.", "cell": "Number 4 of 6. One cell's values scatter about the glass's.", "atoms_in_the_cell": {"Ga": 20, "Ge": 26, "Se": 48, "Te": 10}, "structure": {"method": "A learned potential's quench, last relaxed in r²SCAN+rVV10 by our DFT code.", "cubic_cell_side_angstrom": 14.237, "positions_angstrom": {"Ga": [[4.36, 4.83, 12.55], [2.62, 1.58, 10.9], [8.77, 13.66, 2.21], [13.58, 3.59, 1.31], [2.95, 10.64, 12.23], [12.04, 13.86, 6.71], [11.9, 9.89, 7.49], [6.9, 7.52, 10.01], [7.77, 13.1, 13.04], [2.12, 1.42, 2.81], [5.16, 3.57, 2.0], [12.95, 6.61, 3.33], [9.14, 10.17, 0.93], [12.56, 0.6, 2.96], [6.21, 9.54, 13.21], [0.54, 8.25, 5.51], [12.25, 6.31, 7.02], [1.52, 0.95, 7.58], [0.38, 0.24, 13.92], [0.05, 11.65, 6.3]], "Ge": [[5.88, 10.85, 9.85], [1.22, 3.58, 10.45], [10.99, 5.0, 11.44], [4.46, 12.52, 11.53], [5.87, 7.79, 2.36], [13.05, 4.27, 10.27], [11.22, 13.41, 14.02], [8.3, 13.08, 6.42], [2.75, 8.49, 0.77], [3.22, 12.61, 5.53], [8.47, 1.89, 11.47], [10.71, 6.71, 0.8], [5.59, 3.29, 6.1], [5.85, 0.82, 5.18], [9.11, 3.12, 3.82], [10.23, 13.25, 10.21], [9.59, 4.9, 9.26], [7.06, 5.64, 3.8], [4.04, 9.48, 6.81], [6.07, 10.32, 5.72], [6.07, 3.94, 9.82], [12.35, 8.62, 11.0], [11.27, 1.78, 13.55], [12.56, 2.64, 8.45], [10.92, 8.96, 3.83], [14.09, 9.98, 13.02]], "Se": [[13.61, 8.95, 3.51], [10.02, 3.91, 13.33], [11.48, 2.47, 1.88], [4.74, 4.65, 8.06], [8.13, 2.89, 9.07], [11.23, 12.93, 2.17], [3.22, 11.58, 7.7], [10.56, 6.44, 3.47], [9.73, 11.64, 13.16], [13.33, 6.0, 0.99], [10.93, 1.41, 11.01], [0.45, 13.99, 2.07], [7.86, 4.15, 5.77], [11.88, 11.64, 5.69], [8.42, 6.76, 8.36], [3.31, 0.42, 8.99], [4.38, 9.65, 2.17], [2.73, 0.78, 5.42], [11.02, 10.21, 9.63], [7.73, 13.75, 10.7], [7.94, 11.48, 2.5], [0.1, 9.53, 7.53], [10.01, 0.1, 7.9], [7.63, 8.29, 0.44], [6.48, 0.12, 7.42], [1.09, 9.89, 10.94], [7.62, 9.54, 11.2], [12.6, 1.36, 5.19], [4.15, 8.45, 12.74], [0.8, 3.26, 7.89], [1.82, 10.81, 0.22], [13.7, 2.45, 13.32], [8.2, 0.72, 0.26], [2.9, 7.89, 5.52], [10.81, 8.1, 6.38], [4.09, 5.21, 0.59], [8.42, 0.74, 4.2], [10.51, 7.22, 12.02], [6.63, 5.62, 11.51], [5.3, 12.26, 4.41], [5.76, 11.91, 13.65], [14.02, 5.85, 5.4], [14.08, 13.4, 8.02], [11.31, 9.17, 1.03], [10.95, 4.26, 7.25], [7.59, 3.92, 1.9], [1.45, 11.59, 4.39], [1.13, 3.55, 2.86]], "Te": [[7.66, 10.66, 7.81], [13.25, 12.71, 12.56], [2.41, 5.76, 11.1], [5.09, 2.4, 11.71], [2.77, 0.18, 13.07], [4.55, 1.06, 2.02], [4.49, 8.52, 9.24], [7.38, 8.46, 4.53], [4.46, 4.92, 4.24], [13.56, 6.68, 9.28]]}}, "density": {"method": "The volume that VASP's r²SCAN+rVV10 gave after the learned potential's quench.", "known_error": "It was about 4% under the measured density in 32 chalcogenide glasses and films.", "g_per_cm3": 4.8}, "thermal_conductivity": {"method": "Calculated by the harmonic theory of Allen and Feldman, in r²SCAN+rVV10 without spin, by our plane-wave PAW DFT code. That relaxed the cell's atoms again at its volume, to 0.003 eV/Å, and found its force constants by perturbation theory, at 420 eV and Γ. They were interpolated to 4×4×4 wavevectors. The long-ranged forces of the Born charges are left out in this cell, where the filled and empty levels at that k-point, which may be a defect's, lie within 0.5 eV, and the levels there are smeared by 0.05 eV. A mode's diffusivity sums its couplings to the others by the heat flux, and we gave that sum's delta function a Gaussian's standard deviation of 0.42 meV, which is four spacings of the lower half of the modes. The modes have Bose–Einstein statistics, and the structure is frozen at every temperature. Anharmonicity, the long free paths of sound waves, any electrons' heat and a film's interfaces are left out.", "known_error": "It usually reads low, and it failed its check on changes. For about 35 chalcogenide glasses and films at room temperature, it gave a median of about 0.75 of the measured value, and 0.6 to 1.15 for eight in ten. Most bulk selenides read about 0.7, as did Ge₂Sb₂Te₅, the best-measured film, while one laboratory's films and two Te-rich glasses mostly read high. It followed the changes among bulk Ge–Ga–Se glasses, but among like tellurides it did worse than assuming none. Other temperatures are unchecked, and many such glasses soften or crystallise below 600 K.", "at_300_k_w_per_m_k": 0.186, "along_x_y_and_z_at_300_k_w_per_m_k": [0.18, 0.189, 0.189], "by_temperature_w_per_m_k": {"100 K": 0.165, "150 K": 0.177, "200 K": 0.182, "250 K": 0.184, "300 K": 0.186, "400 K": 0.187, "500 K": 0.188, "600 K": 0.188}}, "run_times": ["r²SCAN+rVV10 relaxation, perturbation theory and Allen–Feldman sums in our DFT code (104 atoms): 3,528 s on 16 vCPUs (AMD EPYC)."]}